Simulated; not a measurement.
{"formula": "AgCuHgGeS4", "space_group": "I-4", "property": "lattice thermal conductivity", "of": {"temperature_K": 600}, "method": {"name": "the phonons' Boltzmann equation with three-phonon, four-phonon and isotope scattering, and wave-like tunnelling between branches, on forces from r²SCAN", "program": "The DFT code, phono3py 4.13 and FourPhonon 1.3, with our own scripts for the force constants", "known_error": "In our tests near 300 K, some in PBEsol, crystals that were too anharmonic for this method or had imaginary modes came out at 0.3 to 4 times the measured value."}, "notes": ["Ag and Cu are ordered here on sites with like surroundings, over which a real sample may mix them at random. The conductivity is the ordered model's. Scattering by disorder is left out, so the disordered alloy's may be several times lower, above all where it mixes unlike masses.", "Wavevectors q are in the reciprocal axes of the conventional cell.", "The values leave out spin–orbit coupling.", "The remaining notes are on the crystal's structure and ground state.", "r²SCAN puts Cu's and Ag's filled d levels too high, so such a compound's gap is typically 0.6 to 1.1 eV too narrow, and can close."], "caution": "Some of these results are doubtful; see the notes after them.", "values": {"conductivity_W_per_m_K": null}, "structure": {"cell": {"a": 5.632, "c": 10.804}, "sites": [["Ag", "2a", 0, 0, 0], ["Cu", "2b", 0, 0, 0.5], ["Hg", "2c", 0, 0.5, 0.25], ["Ge", "2d", 0, 0.5, 0.75], ["S", "8g", 0.2051, 0.2579, 0.6237]], "relaxed_in": "r²SCAN", "starting_structure": "a calculated one from the Open Quantum Materials Database"}, "ground_state": {"method": "r²SCAN", "program": "dft", "energy_above_hull_meV_per_atom": 6, "magnetic_order": "none"}, "notes_on_the_results": {"notes": ["The conductivity isn't settled, since in displacements as large as thermal motion's at 600 K the cubic forces are 33.2% of the harmonic ones, and we trust force constants of the lattice at rest only up to 30%. The fitted force constants give no imaginary phonon.", "Its phonons' widths are on average 10.5% of their frequencies, where we trust this perturbation theory only up to 8%. Without four-phonon scattering, whose calculated rates are unsure once they are so high, the mean width would be 6.5%. The solution itself came to 0.44 W/(m K), as a mean over directions. That and the figures below may be far off, and count as no values. In our tests, crystals that were too anharmonic mostly came out at 0.4 to 0.9 times their measured conductivities, but CuI at 4 times. The force constants were fitted to the forces in 178 randomly displaced supercells, without the long-range forces of Born charges, for which the crystal's gap in r²SCAN is too narrow.", "By direction, the solution came to 0.48 W/(m K) in the plane of a and b, and 0.38 along c.", "The heat capacity is 1.89 MJ/(m³ K). In displacements as large as classical thermal motion's, the cubic forces are 33% of the harmonic ones. The strongest bonds set that figure, which says little of a loosely held atom. Over all the modes, most of which carry little heat, the phonons' widths are on average 10.5% of their frequencies, and would be 6.5% without four-phonon scattering. Four-phonon collisions make 41% of the scattering of those that carry the heat.", "Half of the heat is carried by phonons below 23 cm⁻¹, and nine tenths below 104, in a spectrum that reaches 380 and whose widest gap runs from 151 to 196. Half is carried by free paths of over 7.6 nm, in modes that hold 0.44% of the heat capacity. Half is carried by phonons that are faster than 1.4 km/s, and half by those that live longer than 4.7 ps. These medians follow whichever modes still carry the heat, so more scattering can raise them.", "By frequency, in steps of 25 cm⁻¹ from zero, the shares of the heat are 54, 22, 9, 3, 3, 1, 0, 0, 2 and 1%, with 4% above 250. By branch, counted from the lowest at each wavevector, the first 6 carry 31, 27, 9, 4, 6 and 5%, and the other 18 together 18%.", "These are the 8 modes with the largest shares of the heat on this mesh of 1,210 wavevectors, each with its number of equivalent wavevectors, its frequency, speed and lifetime, and their joint share: branch 1 at q = (1/11, 0, 1/5), ×8, 12 cm⁻¹, 1.4 km/s, 31 ps, 5.8%; branch 2 at q = (1/11, 0, 0), ×4, 12 cm⁻¹, 2.2 km/s, 23 ps, 5.8%; branch 1 at q = (1/11, 0, 0), ×4, 12 cm⁻¹, 2.0 km/s, 26 ps, 5.4%; branch 2 at q = (1/11, 0, 1/5), ×8, 18 cm⁻¹, 2.0 km/s, 12 ps, 4.2%; branch 1 at q = (1/11, 1/11, 0), ×4, 12 cm⁻¹, 1.6 km/s, 34 ps, 3.6%; branch 3 at q = (1/11, 0, 0), ×4, 21 cm⁻¹, 3.8 km/s, 4.3 ps, 3.0%; branch 1 at q = (1/11, 1/11, 1/5), ×8, 16 cm⁻¹, 1.4 km/s, 17 ps, 2.9%; branch 2 at q = (1/11, 1/11, 1/5), ×8, 17 cm⁻¹, 1.6 km/s, 12 ps, 2.5%. The modes nearest Γ also stand for the longer waves that the mesh misses, so their shares, and those of the lowest frequencies, depend on the mesh. The four-phonon rates are sampled at random, so the lifetime and share of a mode that is scattered mostly that way can be far off.", "It would be 70% higher without four-phonon scattering, the same with one isotope of each element, and the same by relaxation times. Tunnelling between modes gives 39% of it, or 0.17 W/(m K), which is left out of the shares of the heat above. Our own correction for the longest sound waves, which phono3py's mesh samples poorly, gives 10% of the conductivity. In grains of 100 nm, whose walls scatter every phonon, it is 0.40 W/(m K), or 91% as much. Of the heat in those grains, tunnelling aside, half is carried below 28 cm⁻¹ and nine tenths below 137, and the lowest three branches carry 62%. With the bulk crystal's tunnelling, the conductivity within such a grain is 0.43 W/(m K) along a, 0.43 along b and 0.34 along c. Tunnelling isn't calculated again for the mean values without four-phonon scattering, with one isotope of each element and in grains, but is held at 0.17 W/(m K).", "By the fitted force constants, the lowest optical mode at Γ is 32 cm⁻¹, moving the atoms mostly perpendicular to c, with 45% of its kinetic energy on Hg, 35% on Ag and 11% on S; and the lowest mode of the waves that double the cell, at the zone-boundary point q = (0, 0, 1), is 29 cm⁻¹, moving the atoms mostly perpendicular to c, with 77% of its kinetic energy on Hg and 12% on Ag. Under 40 cm⁻¹ the fit can be off by tens of cm⁻¹, and can hide a weak instability.", "At 600 K its phonons are strongly damped. Heat then also shifts their frequencies, which is left out, and can change the value by a third or more.", "A separate calculation of its harmonic spectrum, by frozen waves, found no imaginary mode at its own wavevectors."]}, "run_times": {"this_property": ["Drawing of randomly displaced supercells: 1 s on 4 vCPUs (AMD EPYC).", "r²SCAN single point, 182 runs: from 9 s (24 atoms, 36 k-points) to 43 s (32 atoms, 40 k-points) on 16 vCPUs, summing to 61 min.", "phono3py and FourPhonon, phonon Boltzmann transport with three-phonon scattering and randomly sampled four-phonon processes, after a fit of force constants to given forces (8 atoms, 1,210 three-phonon q-points): 2.2 min on 16 vCPUs (AMD EPYC).", "Together these used 17 vCPU-hours."]}}